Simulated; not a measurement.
{"formula": "MgCdCr4Se8", "space_group": "F-43m", "property": "magnetic ground state among collinear orders", "method": {"name": "r²SCAN", "program": "dft", "known_error": "On insulators without a U in our tests, it told rightly whether a magnet has a net moment or is an antiferromagnet in 124 of 135, missed measured ordered moments by 0.4 μB on average, and gave an order to 9 of 22 that really have none. Its competing phases and elements may have used any of our builds. Put on one zero, their energies agreed within 0.13 meV per atom in nine of ten, but about one magnetic run in fifty ended in another state."}, "notes": ["The moments are spins alone, and a site's is that within a sphere whose radius is about 0.4 of its atom's shortest bond.", "A label such as Se1 counts that element's sites, in the structure's order."], "caution": "Some of these results are doubtful; see the notes after them.", "structure": {"cell": {"a": 10.765}, "sites": [["Mg", "4a", 0, 0, 0], ["Cd", "4c", 0.25, 0.25, 0.25], ["Cr", "16e", 0.6255, 0.6255, 0.6255], ["Se", "16e", 0.3897, 0.3897, 0.3897], ["Se", "16e", 0.8627, 0.8627, 0.8627]], "relaxed_in": "r²SCAN", "starting_structure": "a calculated one, made by putting other elements into a structure from the Materials Project or the Crystallography Open Database and relaxing it with the learned potential PET-OMat"}, "values": {"magnetic_order": "ferromagnetic", "kind_of_order_is_decided_in_this_method": true, "net_moment_μB_per_formula_unit": 12.0, "magnetisation_T": 0.45, "site_moments_μB": {"Cr": 2.95, "Se1": -0.11, "Se2": -0.1}, "list_of_orders": [{"order": "parallel spins", "energy_meV_per_magnetic_atom": 0}, {"order": "spins opposed in half of the Cr–Cr pairs at 3.79 Å, none at 3.82 Å and half at 6.59 Å", "energy_meV_per_magnetic_atom": 14.5}, {"order": "spins opposed in 2/3 of the Cr–Cr pairs at 3.79 Å, none at 3.82 Å and 2/3 at 6.59 Å", "energy_meV_per_magnetic_atom": 18.6}, {"order": "spins opposed in none of the Cr–Cr pairs at 3.79 Å, 2/3 at 3.82 Å and 2/3 at 6.59 Å", "energy_meV_per_magnetic_atom": 24}]}, "ground_state": {"method": "r²SCAN", "program": "dft", "energy_above_hull_meV_per_atom": 0}, "notes_on_the_results": {"notes": ["By their coarse meshes of k-points, the list's energies can be several meV off.", "This is the lowest state found from seven collinear starts. The list's distances and energies, per Cr, are from rougher runs with fewer k-points, on the structure relaxed from parallel spins. With the two compared states relaxed and with the full k-points, the best other state lies 13.9 meV per Cr higher. The list leaves out further states, from +48 up.", "Without a U, the gap in r²SCAN of a compound with moments on an open d shell can be several times too narrow."]}}